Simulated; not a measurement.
{"formula": "CsTl4Br5", "space_group": "Immm", "property": "effective masses", "method": {"name": "r²SCAN+rVV10 without spin–orbit coupling or phonons, as the bare bands' conductivity masses, averaged over each edge's carriers at 300 K", "program": "The DFT code and BoltzTraP2 26.3.1", "known_error": "Without spin–orbit coupling, masses in compounds of Tl, Pb, Bi, Po or At can be far off, and in our tests on two lead chalcogenides were about four times the measured ones or more."}, "notes": ["A carrier's mass is the harmonic mean over directions.", "The distance to the next band is the least at one k-point, among the states within 0.1 eV of the edge.", "Spin–orbit coupling on its heavy atoms can change the masses markedly.", "Coordinates of k are in the reciprocal axes of the conventional cell.", "The remaining notes are on the crystal's structure and ground state.", "Without spin–orbit coupling, the gap in r²SCAN+rVV10 of a halide of Tl or Pb is typically about 10% too narrow.", "With spin–orbit coupling a gap in r²SCAN+rVV10 is usually too narrow, so it needn't be nearer the real one than the gap without."], "structure": {"cell": {"a": 4.734, "b": 6.741, "c": 23.806}, "sites": [["Cs", "2a", 0, 0, 0], ["Tl", "4i", 0, 0, 0.206], ["Tl", "4i", 0, 0, 0.3989], ["Br", "2d", 0.5, 0, 0.5], ["Br", "4j", 0.5, 0, 0.1115], ["Br", "4j", 0.5, 0, 0.3045]], "relaxed_in": "r²SCAN+rVV10", "starting_structure": "a calculated one from the Alexandria database"}, "values": {"electron_mass_mₑ": 0.54, "electron_masses_by_direction_mₑ": {"along a": 0.4, "along b": 0.44, "along c": 1.3}, "electron_density_of_states_mass_mₑ": 0.83, "effective_density_of_conduction_states_at_300_K_per_cm3": 1.9e+19, "conduction_bottom_at": "near k = (0, 0.43, 1)", "distance_to_the_next_conduction_band_eV": 0.17, "hole_mass_mₑ": 0.85, "hole_masses_by_direction_mₑ": {"along b": 0.54, "along a": 0.68, "along c": 4.8}, "hole_density_of_states_mass_mₑ": 1.4, "effective_density_of_valence_states_at_300_K_per_cm3": 4.3e+19, "valence_top_at": "zone-boundary point k = (0.5, 0.5, 0.5)", "distance_to_the_next_valence_band_eV": 0.22}, "ground_state": {"method": "r²SCAN+rVV10", "program": "dft", "energy_above_hull_meV_per_atom": 44, "magnetic_order": "none"}, "run_times": {"this_property": ["r²SCAN+rVV10 single point with band energies, 5 runs (10 atoms, 25 k-points): from 7 s (bands at 40 k-points) to 28 s (bands at 320 k-points) on 16 vCPUs (Intel Xeon), summing to 69 s.", "r²SCAN+rVV10 single point with band energies (10 atoms, 25 k-points, bands at 1 k-point): 7 s on 4 vCPUs (Intel Xeon).", "BoltzTraP2, band interpolation and Boltzmann transport (10 atoms, 4 bands, 347 irreducible k-points): 6 s on 4 vCPUs (AMD EPYC).", "Together these used 19 vCPU-minutes."]}}